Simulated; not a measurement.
{"formula": "SmFeB4", "space_group": "Pbam", "property": "magnetic moments under pressure", "method": {"name": "r²SCAN, from cells of slightly less and more volume with the shape and atoms relaxed, at 0 K", "program": "our DFT code", "known_error": "In our tests of r²SCAN on three strongly magnetic metals, the net moment's fall with pressure was within 12% of the measured one in two of them, but three times too small in YFe₂, and in 29 crystals whose d ln m/d ln V was 1 or more, another meta-GGA found no magnetic order in half, and typically differed by a factor of two in the rest; none of those tests used our PAW files with 4f in the core."}, "notes": ["The remaining notes are on the crystal's structure and ground state.", "A real form can lie above another if it is made at high pressure or temperature. DFT can also misrank two forms, as r²SCAN puts rutile above anatase, and hcp Co above bcc.", "Sm is calculated as trivalent, with its 4f electrons held in the core, so their moment and levels are left out. Its PAW file is pslibrary's, regenerated with an added f projector that was set by agreement with VASP.", "r²SCAN puts the magnetic metals Cr, Fe and Co too low in energy beside many of their compounds, so one that has been made can seem unstable, most of all where that element is among its competing phases.", "r²SCAN can give a metal moments that are too large, or that the real one lacks, and can choose the wrong order."], "caution": "The crystal's structure or ground state is in some doubt; see the notes after the results.", "values": {"log_moment_slope_with_log_volume": 2.95, "hydrostatic_bulk_modulus_GPa": 184}, "structure": {"cell": {"a": 5.962, "b": 11.552, "c": 3.487}, "sites": [["Sm", "4g", 0.126, 0.1505, 0], ["Fe", "4g", 0.1267, 0.4172, 0], ["B", "4h", 0.0223, 0.6887, 0.5], ["B", "4h", 0.1115, 0.5459, 0.5], ["B", "4h", 0.1411, 0.9668, 0.5], ["B", "4h", 0.2223, 0.8178, 0.5]], "relaxed_in": "r²SCAN", "starting_structure": "a measured one from the Crystallography Open Database"}, "ground_state": {"method": "r²SCAN", "program": "our DFT code", "energy_above_hull_meV_per_atom": 34, "magnetic_order_without_4f_moments": "ferromagnetic", "kind_of_order_is_decided_in_this_method": false}, "notes_on_the_results": {"notes": ["With 2% less and more volume (steps of 0.02 in ln V), and the shape and atoms relaxed, in the same magnetic order, the pressure changes by +3.88 and −3.48 GPa, which is a bulk modulus of 184 GPa. Each 1% of volume changes a by 0.29%, b by 0.28% and c by 0.43%.", "The integral of the spin density's size, which is 0.38 μB per atom, changes by −5.35% when squeezed and by +6.44% when stretched, so d ln m/d ln V is 2.95. The net moment changes by −0.068 and +0.091 μB per formula unit.", "The remaining notes are on the crystal's structure and ground state.", "Another structure of this formula, one built by analogy with a form of SmNiB₄, in space group I4/mmm, lies 6 meV per atom below the crystal.", "The magnetic order is undecided, since the lowest states are too close to rank with confidence."]}, "run_times": {"this_property": ["Our DFT code, r²SCAN relaxation in a fixed cell, 6 runs (24 atoms, 360 k-points, spin-polarised): from 48 s (3 steps) to 73 s (4 steps) on 16 vCPUs (AMD EPYC), summing to 6.0 min."]}}